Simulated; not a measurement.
{"formula": "LiPN2", "space_group": "P4_32_12", "property": "effective masses", "method": {"name": "r²SCAN without spin–orbit coupling or phonons, as the bare bands' conductivity masses, averaged over each edge's carriers at 300 K", "program": "The DFT code and BoltzTraP2 26.3.1", "known_error": "In our tests against HSE06 with spin–orbit coupling, r²SCAN's mean masses were 8% off for the electrons of 12 semiconductors and 13% off for the holes of nine, which were mostly too light."}, "notes": ["A carrier's mass is the harmonic mean over directions.", "The distance to the next band is the least at one k-point, among the states within 0.1 eV of the edge.", "Coordinates of k are in the reciprocal axes of the conventional cell.", "The remaining notes are on the crystal's structure and ground state.", "The gap in r²SCAN is typically 20 to 30% too narrow, by our tests."], "values": {"electron_mass_mₑ": 0.67, "electron_masses_by_direction_mₑ": {"in the ab plane": 0.66, "along c": 0.68}, "electron_density_of_states_mass_mₑ": 1.0, "effective_density_of_conduction_states_at_300_K_per_cm3": 2.6e+19, "conduction_bottom_at": "near k = (0, 0, 0.19)", "distance_to_the_next_conduction_band_eV": 0.24, "hole_mass_mₑ": 1.1, "hole_masses_by_direction_mₑ": {"in the ab plane": 1.1, "along c": 1.2}, "hole_density_of_states_mass_mₑ": 1.0, "effective_density_of_valence_states_at_300_K_per_cm3": 2.7e+19, "valence_top_at": "Γ", "distance_to_the_next_valence_band_eV": 0.99}, "structure": {"cell": {"a": 4.829, "c": 6.44}, "sites": [["Li", "4a", 0.1998, 0.1998, 0], ["P", "4a", 0.8137, 0.8137, 0], ["N", "8b", 0.1474, 0.7754, 0.0409]], "relaxed_in": "r²SCAN", "starting_structure": "a calculated one from the Open Quantum Materials Database"}, "ground_state": {"method": "r²SCAN", "program": "dft", "energy_above_hull_meV_per_atom": 19, "magnetic_order": "none"}, "notes_on_the_results": {"notes": ["The remaining notes are on the crystal's structure and ground state.", "The crystal lies 19 meV per atom above another structure of this formula, a measured one (COD 1540914) in space group I-42d."]}, "run_times": {"this_property": ["r²SCAN single point with band energies, 3 runs (16 atoms, 64 k-points): from 7 s (bands at 1 k-point) to 17 s (bands at 48 k-points) on 4 vCPUs (Intel Xeon), summing to 38 s.", "r²SCAN single point with band energies, 4 runs (16 atoms, 64 k-points): from 10 s (bands at 186 k-points) to 17 s (bands at 208 k-points) on 16 vCPUs (Intel Xeon), summing to 56 s.", "BoltzTraP2, band interpolation and Boltzmann transport (16 atoms, 4 bands, 451 irreducible k-points): 13 s on 4 vCPUs (AMD EPYC).", "Together these used 18 vCPU-minutes."]}}